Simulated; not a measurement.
{"formula": "SnBi3Sb4", "space_group": "Amm2", "property": "Mössbauer parameters", "of": {"nucleus": "121Sb"}, "method": {"name": "r²SCAN+rVV10", "program": "dft", "known_error": "In our tests its isomer shifts missed 16 measured ones by 0.5 mm/s on average, and its quadrupole couplings missed 83 measured ones of various elements, three of them Sb's, by 10% in the median."}, "notes": ["The parameters are for atoms at rest. Velocities are for the γ ray of 37.13 keV. The coupling is eQVzz, for the ground level's tabulated quadrupole moment Q of −543 mb (Stone, IAEA, INDC(NDS)-0833, 2021). A site's number counts its element's sites in the structure's order.", "The isomer shift is against InSb, from the density at the nucleus by a straight line that is fitted to the measured shifts of 16 sites. In our tests that line put InSb itself at +0.47 mm/s, and not at zero. How well it ranks similar crystals hasn't been tested.", "Spin–orbit coupling is left out, which can move the gradients at and beside Sn, Bi and Sb. In our tests it moved some heavy elements' by next to nothing, and Bi's in Bi₂Se₃ by over half."], "caution": "Some of these results are doubtful; see the notes after them.", "structure": {"cell": {"a": 4.374, "b": 12.459, "c": 9.392}, "sites": [["Sn", "2a", 0, 0, 0], ["Bi", "2a", 0, 0, 0.4988], ["Bi", "4e", 0.5, 0.2496, 0.2486], ["Sb", "2b", 0.5, 0, 0.2043], ["Sb", "2b", 0.5, 0, 0.7166], ["Sb", "4d", 0, 0.245, 0.9625]], "relaxed_in": "r²SCAN+rVV10", "starting_structure": "a calculated one from the Alexandria database"}, "values": {"sites": {"Sb1": {"isomer_shift_mm_per_s": -1.57, "quadrupole_coupling_mm_per_s": -4.76, "Vzz_1e21_V_per_m2": 10.9, "asymmetry": 0.31, "Vzz_axis": "along b (towards a neighbouring Bi)"}, "Sb2": {"isomer_shift_mm_per_s": -2.02, "quadrupole_coupling_mm_per_s": 0.71, "Vzz_1e21_V_per_m2": -1.63, "asymmetry": 0.23, "Vzz_axis": "along c"}, "Sb3": {"isomer_shift_mm_per_s": -1.95, "quadrupole_coupling_mm_per_s": 1.16, "Vzz_1e21_V_per_m2": -2.65, "asymmetry": 0.35, "Vzz_axis": "along c"}}, "mean_isomer_shift_mm_per_s": -1.87}, "ground_state": {"method": "r²SCAN+rVV10", "program": "dft", "energy_above_hull_meV_per_atom": 24, "magnetic_order": "none"}, "notes_on_the_results": {"notes": ["At Sb2, a coarser mesh of k-points changes the quadrupole coupling by 0.04 mm/s.", "By Löwdin's projections, Sb1's valence shell holds 1.72 s and 3.38 p electrons, of which the p orbital along the axis of Vzz holds 1.07 electrons, and the two across it 1.16 each on average; Sb2's valence shell holds 1.76 s and 3.30 p electrons, of which the p orbital along the axis of Vzz holds 1.11 electrons, and the two across it 1.09 each on average; Sb3's valence shell holds 1.75 s and 3.32 p electrons, of which the p orbital along the axis of Vzz holds 1.13 electrons, and the two across it 1.09 each on average. These counts move charge from anions to cations, so they compare only between sites with like neighbours, and to about 0.03 electron. In our tests an imbalance of under 0.2 electron followed the gradient poorly. In a few test crystals an s electron was worth about −19 mm/s of shift, and a p electron +1."]}, "run_times": {"this_property": ["r²SCAN+rVV10 single point with electric field gradients, 2 runs (8 atoms): 18 s (768 k-points) and 32 s (1,620 k-points) on 16 vCPUs (AMD EPYC).", "r²SCAN+rVV10 single point (8 atoms, 336 k-points): 40 s on 4 vCPUs (AMD EPYC).", "Together these used 16 vCPU-minutes."]}}